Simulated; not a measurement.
{"formula": "Ca2ZrMoO6", "space_group": "P2_1/c", "property": "Bader charges", "method": {"name": "r²SCAN+U (U = 2.7 eV on Mo), with Bader's analysis of the density", "program": "our DFT code", "known_error": "In our tests on over 100 crystals, our DFT code's and VASP's mean charges of an element differed by 0.01 e in the median, and by about 0.3 e at most, in perchlorates, where our DFT code's match a calculation with all the electrons."}, "notes": ["A Bader charge is not an oxidation state: in a salt it's usually smaller, and in an alloy it also counts how the atoms share the space.", "Our own script averages the atoms' charges, and gives any maximum of the density on a bond between two like atoms of a non-metal or metalloid to those atoms.", "The remaining notes are on the crystal's structure and ground state.", "The gap in r²SCAN+U may be too narrow, but a U on Mo or W can also open a gap in a crystal that is really a metal.", "r²SCAN+U can choose the wrong magnetic order, or give one to a crystal that really has none."], "structure": {"cell": {"a": 5.543, "b": 5.713, "c": 9.645, "beta": 125.28}, "sites": [["Ca", "4e", 0.2656, 0.0519, 0.7492], ["Zr", "2a", 0, 0, 0], ["Mo", "2d", 0.5, 0, 0.5], ["O", "4e", 0.1532, 0.0353, 0.2554], ["O", "4e", 0.2559, 0.7053, 0.0567], ["O", "4e", 0.3588, 0.2095, 0.0538]], "relaxed_in": "r²SCAN+U (U = 2.7 eV on Mo)", "starting_structure": "a calculated one from the Alexandria database"}, "values": {"mean_charges_e": {"Ca": 1.6, "Zr": 2.63, "Mo": 2.36, "O": -1.36}, "mean_basin_volumes_Å3": {"Ca": 11.7, "Zr": 9.9, "Mo": 10.5, "O": 13.5}}, "ground_state": {"method": "r²SCAN+U", "program": "our DFT code", "energy_above_hull_meV_per_atom": 8, "magnetic_order": "antiferromagnetic"}, "run_times": {"this_property": ["Our DFT code, r²SCAN+U single point with Bader charges (40 atoms, 96 k-points, spin-polarised): 3.0 min on 16 vCPUs (AMD EPYC)."]}}